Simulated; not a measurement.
{"formula": "La2RhPt4Ga3", "space_group": "P-4m2", "property": "electric field gradients and quadrupole couplings", "method": {"name": "r²SCAN", "program": "dft", "known_error": "These runs use's own PAW data, which differ from the ground state's."}, "notes": ["The gradients are for atoms at rest. Vzz is the tensor's principal value of largest size. A coupling is the size of eQVzz/h, for the isotope's tabulated quadrupole moment Q (Stone, IAEA, INDC(NDS)-0833, 2021). A site's number counts its element's sites in the structure's order.", "Spin–orbit coupling is left out, which can move the gradients at and beside Pt. In our tests it moved some heavy elements' by next to nothing, and Bi's in Bi₂Se₃ by over half."], "caution": "Some of these results are doubtful; see the notes after them.", "structure": {"cell": {"a": 4.133, "c": 11.251}, "sites": [["La", "2g", 0, 0.5, 0.2422], ["Rh", "1a", 0, 0, 0], ["Pt", "1c", 0.5, 0.5, 0.5], ["Pt", "1d", 0, 0, 0.5], ["Pt", "2g", 0, 0.5, 0.85], ["Ga", "1b", 0.5, 0.5, 0], ["Ga", "2g", 0, 0.5, 0.6288]], "relaxed_in": "r²SCAN", "starting_structure": "a calculated one from the Alexandria database"}, "values": {"sites": {"La": {"Vzz_1e21_V_per_m2": 4.43, "asymmetry": 0.25, "isotope": "139La", "quadrupole_coupling_size_MHz": 22.1, "highest_NQR_line_MHz": 4.7}, "Rh": {"Vzz_1e21_V_per_m2": -4.78, "asymmetry": 0.0}, "Pt1": {"Vzz_1e21_V_per_m2": 1.67, "asymmetry": 0.0, "Vzz_axis": "along c"}, "Pt2": {"Vzz_1e21_V_per_m2": 3.43, "asymmetry": 0.0, "Vzz_axis": "along c"}, "Pt3": {"Vzz_1e21_V_per_m2": -19.6, "asymmetry": 0.21, "Vzz_axis": "along c (towards a neighbouring Ga)"}, "Ga1": {"Vzz_1e21_V_per_m2": -1.55, "asymmetry": 0.0, "isotope": "69Ga", "quadrupole_coupling_size_MHz": 6.4, "highest_NQR_line_MHz": 3.2}, "Ga2": {"Vzz_1e21_V_per_m2": -5.59, "asymmetry": 0.04, "isotope": "69Ga", "quadrupole_coupling_size_MHz": 23.1, "highest_NQR_line_MHz": 11.6}}}, "ground_state": {"method": "r²SCAN", "program": "dft", "energy_above_hull_meV_per_atom": 81, "magnetic_order": "none"}, "notes_on_the_results": {"notes": ["By Löwdin's projections in the DFT code, Pt1's d orbitals hold 8.96 electrons, and dxy + dx²−y² − (dxz + dyz)/2 − dz² is −0.05, with z along the axis of Vzz; Pt2's d orbitals hold 8.97 electrons, and dxy + dx²−y² − (dxz + dyz)/2 − dz² is −0.06, with z along the axis of Vzz; Pt3's d orbitals hold 8.96 electrons, and dxy + dx²−y² − (dxz + dyz)/2 − dz² is +0.04, with z along the axis of Vzz. These counts move charge from anions to cations, so they compare only between sites with like neighbours, and to about 0.03 electron. A positive imbalance makes Vzz more positive, but uneven p orbitals, which aren't counted, often outweigh it.", "The gradient at Pt1, Pt2 and Pt3 is what is left of large parts that cancel.", "At La, Rh, Ga1 and Ga2, a coarser mesh of k-points may change the gradient by up to a quarter, or by 0.04 × 10²¹ V/m² where it is small.", "We haven't compared a gradient at Pt1, Pt2 and Pt3 with measurement, so the known error doesn't cover it."]}, "run_times": {"this_property": ["r²SCAN single point with electric field gradients (10 atoms, 1,960 k-points): 2.1 min on 4 vCPUs (Intel Xeon).", "r²SCAN single point with electric field gradients on a coarser k-mesh as a check (10 atoms, 968 k-points): 46 s on 4 vCPUs (Intel Xeon).", "r²SCAN single point (10 atoms, 432 k-points): 39 s on 4 vCPUs (Intel Xeon).", "Together these used 14 vCPU-minutes."]}}